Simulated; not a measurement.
{"formula": "Sr3ScCrO6", "space_group": "R-3c", "property": "surface energy and band edges", "of": {"face": "(0 1 -1 2)", "terminations": ["half a plane of O, with Sr at 0.53 Å beneath it as cut", "half a plane of O, with O at 0.60 Å and SrSc at 1.14 Å beneath it as cut"]}, "method": {"name": "r²SCAN+U (U = 1 eV on Cr) on a slab", "program": "dft"}, "notes": ["The cut leaves half of one plane on each side, and a face that ends in a whole plane can have very different values.", "The cut breaks 18.5 Sr–O (2.48 to 2.72 Å), 4.6 Cr–O (2.01 Å) and 4.6 Sc–O (2.14 Å) bonds per nm², for the two new faces together.", "The slab's two sides differ, so its energy and stress are their means, and any pair of numbers is in the order of the terminations.", "With a U, the d or f electrons at a face may have several states, and no other was sought.", "The slab is bare and stoichiometric. A learned potential (PET-OMat) chose its cut and starting positions, from which r²SCAN+U relaxed it, with its middle held.", "The remaining notes are on the crystal's structure and ground state.", "In our tests on oxides, the gap in r²SCAN with a U missed measured ones by 0.5 eV on average, and was about as often too wide as too narrow.", "r²SCAN+U can choose the wrong magnetic order, or give one to a crystal that really has none."], "caution": "Some of these results are doubtful; see the notes after them.", "values": {"mean_surface_energy_J_per_m2": null, "ionisation_energy_eV": null, "electron_affinity_eV": null}, "structure": {"cell": {"a": 9.696, "c": 10.926}, "sites": [["Sr", "18e", 0.3659, 0, 0.25], ["Sc", "6a", 0, 0, 0.25], ["Cr", "6b", 0, 0, 0], ["O", "36f", 0.0194, 0.1698, 0.3846]], "relaxed_in": "r²SCAN+U (U = 1 eV on Cr)", "starting_structure": "a calculated one from the Materials Cloud three-dimensional crystals database, as copied in the data set Massive Atomic Diversity", "slab": {"atoms": 110, "thickness_A": 22.9, "surface_cell": {"a": 6.68, "b": 9.7, "gamma": 90.0}}}, "ground_state": {"method": "r²SCAN+U", "program": "dft", "energy_above_hull_meV_per_atom": 0, "magnetic_order": "antiferromagnetic"}, "notes_on_the_results": {"notes": ["The slab, or the cell that it's set against, may not have kept the crystal's state of spins and orbitals, since the slab has under a quarter of that cell's gap. So its figures are unreliable, and none is given as a value."], "on_the_method": {"known_error": "None applies, since it gives no value."}}, "run_times": {"this_property": ["The learned potential PET-OMat, first guess at the structure, which DFT may not use (22 atoms): 9 s on 4 vCPUs (Intel Xeon).", "The learned potential PET-OMat, screening and relaxations of candidate slabs, 4 runs: from 60 s (at most 96 atoms, 1 face) to 5.2 min (at most 96 atoms, 10 faces) on 16 vCPUs, summing to 10 min.", "r²SCAN+U relaxation in a fixed cell, 6 runs (spin-polarised, cell with vacuum): from 66 s (66 atoms, 6 k-points, 5 steps) to 8.9 min (66 atoms, 24 k-points, 7 steps) on 16 vCPUs (AMD EPYC), summing to 27 min.", "r²SCAN+U relaxation in a fixed cell (110 atoms, 24 k-points, spin-polarised, cell with vacuum, 7 steps): 16 min on 32 vCPUs (AMD EPYC).", "r²SCAN+U single point, 14 runs (spin-polarised): from 30 s (44 atoms, 24 k-points) to 11 min (66 atoms, 54 k-points, cell with vacuum) on 16 vCPUs (AMD EPYC), summing to 44 min.", "r²SCAN+U single point, 3 runs (22 atoms, spin-polarised): from 34 s (45 k-points) to 42 s (54 k-points) on 4 vCPUs (AMD EPYC), summing to 1.8 min.", "r²SCAN+U single point, 3 runs (spin-polarised, cell with vacuum): from 10 min (66 atoms, 81 k-points) to 18 min (110 atoms, 54 k-points) on 32 vCPUs (AMD EPYC), summing to 42 min.", "r²SCAN+U single point with band energies, 2 runs (bands at 17 k-points, spin-polarised, cell with vacuum): 4.5 min (110 atoms, 9 k-points) and 5.2 min (132 atoms, 6 k-points) on 16 vCPUs (AMD EPYC).", "r²SCAN+U single point with band energies (22 atoms, 3×3×3 k-mesh, bands at 1 k-point, spin-polarised): 15 s on 4 vCPUs (AMD EPYC).", "r²SCAN+U single point with band energies (110 atoms, 54 k-points, bands at 17 k-points, spin-polarised, cell with vacuum): 20 min on 32 vCPUs (AMD EPYC).", "HSE06 single point with band energies (22 atoms, 3×3×3 k-mesh, bands at 2 k-points, spin-polarised): 54 s on 16 vCPUs (AMD EPYC).", "HSE06 single point, unfinished, 2 runs (66 atoms, spin-polarised, cell with vacuum): 5.0 h (4 k-points) and 7.5 h (9 k-points) on 16 vCPUs (AMD EPYC).", "HSE06 single point (88 atoms, 2 k-points, spin-polarised, cell with vacuum): 31 min on 32 vCPUs (AMD EPYC).", "Together these used 283 vCPU-hours.", "These runs were for 5 cuts of its faces together."]}}